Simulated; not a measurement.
{"formula": "YMoO3", "space_group": "Pnma", "property": "Raman spectrum", "method": {"name": "harmonic modes at Γ, from force constants by displacements in r²SCAN+U, and Raman tensors by perturbation theory in PBEsol, with Placzek's formula for a powder's areas at 532 nm and 300 K, off resonance", "program": "The DFT code, with our own scripts for the modes, their symmetries and their areas", "known_error": "In our tests on 11 magnets with a gap, ten of them with a U, half of 62 measured Raman lines were met within 1.2%, and nine in ten within 3.8%."}, "notes": ["Strongest means of largest area. Widths aren't calculated, and a narrow line may stand taller.", "At third order the DFT code takes a magnet only in a GGA without a U, whose gap is usually far too narrow, and the response may then be several times too large. So the lines' areas, the permittivity and any longitudinal frequency are unsettled, and nothing that rests on them counts as a value.", "Only a few kinds of bond are examined in naming a mode's motion, so it may also stretch others.", "Scattering by magnons is left out.", "The remaining notes are on the crystal's structure and ground state.", "The gap in r²SCAN+U may be too narrow, but a U on Mo or W can also open a gap in a crystal that is really a metal.", "r²SCAN+U can choose the wrong magnetic order, or give one to a crystal that really has none."], "caution": "Some of these results are doubtful; see the notes after them.", "values": {"lines_allowed_by_symmetry": 24, "strongest_line_cm-1": null, "strongest_line_percent_of_area": null, "strongest_line_efficiency_1e-9_per_cm_per_sr": null, "total_efficiency_1e-9_per_cm_per_sr": null, "lines": [{"frequency_cm-1": 80, "symmetry": "B1g", "area_percent_of_strongest": null, "kinetic_energy_and_motion": "O 63%, Y 37%"}, {"frequency_cm-1": 104, "symmetry": "B3g", "area_percent_of_strongest": null, "kinetic_energy_and_motion": "Y 68%, O 32%"}, {"frequency_cm-1": 132, "symmetry": "Ag", "area_percent_of_strongest": null, "kinetic_energy_and_motion": "Y 91%"}, {"frequency_cm-1": 132, "symmetry": "B2g", "area_percent_of_strongest": null, "kinetic_energy_and_motion": "Y 93%"}, {"frequency_cm-1": 156, "symmetry": "Ag", "area_percent_of_strongest": null, "kinetic_energy_and_motion": "Y 63%, O 37%"}, {"frequency_cm-1": 210, "symmetry": "B2g", "area_percent_of_strongest": null, "kinetic_energy_and_motion": "Y 91%"}, {"frequency_cm-1": 228, "symmetry": "B1g", "area_percent_of_strongest": null, "kinetic_energy_and_motion": "O 53%, Y 47%; stretches Y–O"}, {"frequency_cm-1": 261, "symmetry": "B3g", "area_percent_of_strongest": null, "kinetic_energy_and_motion": "O 69%, Y 31%"}, {"frequency_cm-1": 262, "symmetry": "Ag", "area_percent_of_strongest": null, "kinetic_energy_and_motion": "O 63%, Y 37%; stretches Y–O"}, {"frequency_cm-1": 302, "symmetry": "B2g", "area_percent_of_strongest": null, "kinetic_energy_and_motion": "O 90%; stretches Y–O"}, {"frequency_cm-1": 317, "symmetry": "Ag", "area_percent_of_strongest": null, "kinetic_energy_and_motion": "O 95%; stretches Y–O"}, {"frequency_cm-1": 355, "symmetry": "B2g", "area_percent_of_strongest": null, "kinetic_energy_and_motion": "O 97%"}, {"frequency_cm-1": 402, "symmetry": "B1g", "area_percent_of_strongest": null, "kinetic_energy_and_motion": "O 87%; stretches Y–O"}, {"frequency_cm-1": 417, "symmetry": "B3g", "area_percent_of_strongest": null, "kinetic_energy_and_motion": "O 99%; stretches Y–O"}, {"frequency_cm-1": 435, "symmetry": "Ag", "area_percent_of_strongest": null, "kinetic_energy_and_motion": "O 97%; stretches Y–O"}, {"frequency_cm-1": 445, "symmetry": "Ag", "area_percent_of_strongest": null, "kinetic_energy_and_motion": "O 99%; stretches Y–O"}, {"frequency_cm-1": 447, "symmetry": "B2g", "area_percent_of_strongest": null, "kinetic_energy_and_motion": "O 97%; stretches Y–O"}, {"frequency_cm-1": 511, "symmetry": "B2g", "area_percent_of_strongest": null, "kinetic_energy_and_motion": "O 99%; stretches Y–O"}, {"frequency_cm-1": 560, "symmetry": "B3g", "area_percent_of_strongest": null, "kinetic_energy_and_motion": "O 100%; stretches Mo–O"}, {"frequency_cm-1": 583, "symmetry": "B1g", "area_percent_of_strongest": null, "kinetic_energy_and_motion": "O 100%; stretches Mo–O"}, {"frequency_cm-1": 591, "symmetry": "Ag", "area_percent_of_strongest": null, "kinetic_energy_and_motion": "O 100%; stretches Mo–O"}, {"frequency_cm-1": 633, "symmetry": "B1g", "area_percent_of_strongest": null, "kinetic_energy_and_motion": "O 97%; stretches Mo–O"}, {"frequency_cm-1": 674, "symmetry": "B3g", "area_percent_of_strongest": null, "kinetic_energy_and_motion": "O 100%; stretches Mo–O"}, {"frequency_cm-1": 676, "symmetry": "B2g", "area_percent_of_strongest": null, "kinetic_energy_and_motion": "O 100%; stretches Mo–O"}], "optical_modes_by_where_symmetry_allows_them": {"Raman": "7Ag + 5B1g + 7B2g + 5B3g", "infrared": "9B1u + 7B2u + 9B3u", "neither Raman nor infrared": "8Au"}, "mean_electronic_permittivity_in_PBEsol": null}, "structure": {"cell": {"a": 5.802, "b": 7.851, "c": 5.432}, "sites": [["Y", "4c", 0.0679, 0.25, 0.4791], ["Mo", "4a", 0, 0, 0], ["O", "4c", 0.4348, 0.25, 0.6371], ["O", "8d", 0.1915, 0.5669, 0.6839]], "relaxed_in": "r²SCAN+U (U = 2.7 eV on Mo)", "starting_structure": "a calculated one from the Alexandria database"}, "ground_state": {"method": "r²SCAN+U", "program": "dft", "energy_above_hull_meV_per_atom": 0, "magnetic_order": "antiferromagnetic"}, "notes_on_the_results": {"notes": ["By the unsettled areas, the line of largest area, at 445 cm⁻¹ and of symmetry Ag, has an efficiency of 27599 × 10⁻⁹ per cm and steradian, and 27% of the area of all the lines. Together, they have 103960 × 10⁻⁹ per cm and steradian.", "The line at 447 cm⁻¹ is 99% as strong as the strongest, so a small error could make them change places.", "In the vibration at 445 cm⁻¹, with the largest move of an atom taken as 0.1 Å, the first-order changes of length include −0.02 to +0.03 Å for Mo–O (2.11 to 2.13 Å long, and changing most at 2.11) and −0.07 to +0.11 Å for Y–O (2.22 to 2.57 Å long, and changing most at 2.22).", "For the three strongest lines by the unsettled areas, the sites with at least 15% of the kinetic energy are: O2 (51%) and O1 (48%) in the Ag line at 445 cm⁻¹; O2 (62%) and O1 (35%) in the B2g line at 447 cm⁻¹; O2 (50%) and O1 (47%) in the Ag line at 435 cm⁻¹. An element's sites are numbered in the structure's order.", "With a least direct gap of only 0.64 eV in PBEsol, the Raman strengths are rough, and in our test a gap of 1.2 eV gave ZnO the wrong strongest line. They grow fast as a gap narrows, so any error in the gap shows in them, and a laser of 2.33 eV that is near the real gap, or above it, gives other strengths, by resonance.", "A separate calculation of its harmonic spectrum, by frozen waves, found no imaginary mode at its own wavevectors.", "The remaining notes are on the crystal's structure and ground state.", "Learned potentials relaxed some other structures of this formula and put them higher, and DFT didn't calculate them, so one may still be lower."]}, "run_times": {"this_property": ["r²SCAN+U finite-difference Γ-point phonons with their ground state (20 atoms, 36 k-points, spin-polarised): 7.9 min on 16 vCPUs (AMD EPYC).", "PBEsol single point (20 atoms, 36 k-points, spin-polarised): 13 s on 4 vCPUs (Intel Xeon 6975P-C).", "PBEsol single point (20 atoms, 160 k-points, spin-polarised): 21 s on 16 vCPUs (Intel Xeon).", "PBEsol DFPT Raman tensors and χ⁽²⁾ with their ground state (20 atoms, 60 k-points, 800-point k-mesh for the field's response in a reduced basis, spin-polarised): 2.2 h on 32 vCPUs (Intel Xeon).", "PBEsol single point with band energies, 3 runs (20 atoms, 160 k-points, spin-polarised): from 14 s (bands at 32 k-points) to 28 s (bands at 168 k-points) on 16 vCPUs, summing to 64 s.", "Together these used 72 vCPU-hours."]}}